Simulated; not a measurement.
{"formula": "Cu2MnGeS4", "space_group": "I-42m", "property": "dielectric response", "method": {"name": "r²SCAN finite displacements for the vibrations and the Born charges, by forces and Berry phases, and HSE06 perturbation theory for the electronic permittivity, at 0 K, in its magnetic order and averaged over that order's domains", "program": "dft", "known_error": "In our tests of this method on magnetic insulators in which HSE06 gave a value, most of them with a U, the electronic permittivity was typically 5% from the measured one (12 crystals, whose mean errors reached 10%), and the static one typically 7% (15, many measured at room temperature, whose mean errors reached 21%)."}, "notes": ["Perturbation theory here doesn't take r²SCAN with spin, so the electronic permittivity is HSE06's, on the same structure.", "The indices and the reflectance, at normal incidence, hold well below the gap and above the vibrations, and the polarisability is by Clausius and Mossotti's relation. A single permittivity is a mean over directions, and the single index and the reflectance follow from the mean electronic permittivity. The principal indices are listed lowest first, and the birefringence is their spread.", "Tensors have x along a and y in the plane of a and b, and a Born tensor is that of the atom at its site's listed position, with a row for each direction of the field.", "The listed frequencies are harmonic, at Γ and transverse, with each degenerate set given once. Stability away from Γ wasn't calculated.", "The static permittivity is for a cell that keeps its shape, so it leaves out any part from a piezoelectric strain.", "The remaining notes are on the crystal's structure and ground state.", "r²SCAN can choose the wrong magnetic order, or give one to a crystal that really has none."], "caution": "Some of these results are doubtful; see the notes after them.", "structure": {"cell": {"a": 5.39, "c": 10.455}, "sites": [["Cu", "4d", 0, 0.5, 0.25], ["Mn", "2a", 0, 0, 0], ["Ge", "2b", 0, 0, 0.5], ["S", "8i", 0.2364, 0.2364, 0.3712]], "relaxed_in": "r²SCAN", "starting_structure": "a calculated one from the Alexandria database"}, "values": {"static_permittivity": 8.7, "electronic_permittivity": 6.56, "ionic_permittivity": 2.14, "refractive_index": 2.56, "principal_refractive_indices": [2.536, 2.536, 2.609], "birefringence": 0.072, "reflectance_below_the_gap": 0.192, "electronic_polarisability_Å3_per_formula_unit": 23.5, "static_permittivity_tensor": [[8.91, 0, 0], [0, 8.91, 0], [0, 0, 8.27]], "electronic_permittivity_tensor": [[6.43, 0, 0], [0, 6.43, 0], [0, 0, 6.81]], "born_charges_e": [{"site": "Cu", "mean": 0.63, "tensor": [[0.68, -0.24, 0], [0.24, 0.68, 0], [0, 0, 0.53]]}, {"site": "Mn", "mean": 2.07, "tensor": [[2.32, 0, 0], [0, 2.32, 0], [0, 0, 1.59]]}, {"site": "Ge", "mean": 3.02, "tensor": [[2.98, 0, 0], [0, 2.98, 0], [0, 0, 3.09]]}, {"site": "S", "mean": -1.59, "tensor": [[-1.66, -0.7, -0.02], [-0.7, -1.66, -0.02], [0.28, 0.28, -1.44]]}], "infrared_active_frequencies_cm-1": [76, 109, 110, 161, 183, 255, 290, 303, 362, 368], "permittivity_that_each_adds": [0.11, 0.0, 0.0, 0.03, 0.03, 0.62, 0.43, 0.29, 0.46, 0.17], "other_optical_frequencies_cm-1": [84, 285, 287, 309, 335], "highest_polar_longitudinal_frequency_cm-1": 387}, "measured": ["Measured on Cu2MnGeS4 (Pmn21): highest zone-centre phonon 408 cm⁻¹ (Raman)."], "ground_state": {"method": "r²SCAN", "program": "dft", "energy_above_hull_meV_per_atom": 0, "magnetic_order": "antiferromagnetic"}, "notes_on_the_results": {"notes": ["Of the 2.14 that the ions add to the mean permittivity, 0.62 comes from the vibration at 255 cm⁻¹ (kinetic energy 74% S and 19% Cu), 0.46 from that at 362 cm⁻¹ (74% S and 26% Ge) and 0.43 from that at 290 cm⁻¹ (74% S and 23% Mn). The lowest vibration that adds 0.1 or more is at 76 cm⁻¹ (43% Cu, 30% Mn and 21% S), and adds 0.11. The polar vibrations' mean frequency, weighted by what each adds and taken over inverse squares, is 221 cm⁻¹.", "The lowest optical vibration's kinetic energy is 43% Cu, 30% Mn and 21% S, and the highest one's 74% S and 26% Ge.", "Where the gap without exact exchange is narrow or closed, as it is here, HSE06's electronic permittivity can be far off.", "For comparison, the crystal was relaxed again and calculated wholly in PBEsol, with a U of 3.9 eV on Mn. Its volume there is 0.9% smaller. Its gap on the k-mesh is then 0.72 eV. That gives a mean electronic permittivity of 9.18 and a static one of 11.3, with the lowest vibration at 72 cm⁻¹. That relaxation, and any run in PBEsol with phonons or Berry phases, count in this record's times, but not in its values.", "The remaining notes are on the crystal's structure and ground state.", "Without a U, the gap in r²SCAN of a compound with moments on an open d shell can be several times too narrow."]}, "run_times": {"this_property": ["r²SCAN finite-difference Γ-point phonons with their ground state (16 atoms, 100 k-points, spin-polarised): 12 min on 16 vCPUs (Intel Xeon).", "r²SCAN single point with Berry-phase polarisation, 25 runs (16 atoms, 7×7×7 k-mesh, spin-polarised): 34 s to 3.3 min each on 16 vCPUs, summing to 61 min.", "HSE06 single point (16 atoms, 30 k-points, spin-polarised): 88 s on 16 vCPUs (Intel Xeon).", "HSE06 DFPT permittivity and Born charges with their ground state (16 atoms, 30 k-points, further k-points of its own for the field's response, spin-polarised): 18 min on 32 vCPUs (Intel Xeon).", "PBEsol+U single point (16 atoms, 30 k-points, spin-polarised): 16 s on 4 vCPUs (AMD EPYC).", "PBEsol+U single point, 2 runs (16 atoms, spin-polarised): 11 s (144 k-points) and 24 s (160 k-points) on 16 vCPUs (AMD EPYC).", "PBEsol+U relaxation (16 atoms, 64 k-points, spin-polarised, 5 steps): 20 s on 16 vCPUs (AMD EPYC).", "PBEsol+U single point with band energies, 2 runs (16 atoms, 144 k-points, spin-polarised): 16 s (bands at 5 k-points) and 50 s (bands at 141 k-points) on 16 vCPUs (AMD EPYC).", "PBEsol+U DFPT Γ-point phonons, permittivity and Born charges with their ground state (16 atoms, 144 k-points, further k-points of its own for the field's response, spin-polarised): 6.1 min on 16 vCPUs (AMD EPYC).", "Together these used 32 vCPU-hours."]}}